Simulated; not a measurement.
{"formula": "TeSe", "space_group": "P1", "property": "lattice thermal conductivity", "of": {"temperature_K": 600}, "method": {"name": "the phonons' Boltzmann equation with three-phonon, four-phonon and isotope scattering, and wave-like tunnelling between branches, on forces from r²SCAN+rVV10", "program": "The DFT code, phono3py 4.13 and FourPhonon 1.3, with our own scripts for the force constants", "known_error": "In our test of r²SCAN+rVV10 near 300 K on 14 crystals of layers or chains, and none of molecules, it was typically a factor of 1.4 from the measured value, and mostly too high."}, "notes": ["Te and Se are ordered here on sites with like surroundings, over which a real sample may mix them at random. The conductivity is the ordered model's. Scattering by disorder is left out, so the disordered alloy's may be several times lower, above all where it mixes unlike masses.", "The conductivity is a mean over directions, for the perfect lattice as it is at 0 K, whether or not that survives to this temperature.", "The force constants were fitted to the forces in 296 randomly displaced supercells, with Born charges found by perturbation theory with r²SCAN.", "Across weak bonds the value is the least sure: in three layered crystals, other random supercells moved it by 11 to 24%, and the ratio of the best direction to the worst by up to 37%.", "The strongest bonds set the cubic forces' share, which says little of a loosely held atom.", "The carriers' medians are weighted by the heat that each mode carries, and that of the free path needn't be the product of the other two. These medians follow whichever modes still carry the heat, so more scattering can raise them.", "The carriers' speed along a direction is only its part that way, and the figures that name no direction are of the mean.", "Branches are counted from the lowest at each wavevector.", "The phonons' mesh has 2,023 wavevectors, and a listed mode's share of the heat is that of all its equivalent wavevectors together. The modes nearest Γ also stand for the longer waves that the mesh misses, so their shares, and those of the lowest frequencies, depend on the mesh.", "Tunnelling between branches is in the conductivity, and is left out of the shares of the heat and of the medians.", "The grains' walls are taken to scatter every phonon. The values by axis within one grain have the bulk crystal's tunnelling.", "An element's sites are numbered in the order in which the structure lists them.", "Wavevectors q are in the reciprocal axes of the conventional cell.", "The values leave out spin–orbit coupling.", "The remaining notes are on the crystal's structure and ground state.", "Without spin–orbit coupling, a narrow gap in r²SCAN+rVV10 of a compound of Sb, Te, Hg or Tl can be too wide as well as too narrow.", "With spin–orbit coupling a gap in r²SCAN+rVV10 is usually too narrow, so it needn't be nearer the real one than the gap without."], "caution": "Some of these results are doubtful; see the notes after them.", "structure": {"cell": {"a": 4.314, "b": 4.361, "c": 10.986, "alpha": 89.07, "beta": 89.46, "gamma": 61.12}, "sites": [["Te", "1a", 0, 0, 0], ["Te", "1a", 0.0043, 0.9924, 0.5149], ["Te", "1a", 0.7362, 0.7229, 0.336], ["Se", "1a", 0.5047, 0.2229, 0.1666], ["Se", "1a", 0.504, 0.23, 0.6816], ["Se", "1a", 0.7339, 0.7725, 0.8357]], "relaxed_in": "r²SCAN+rVV10", "starting_structure": "a calculated one from the Materials Project"}, "values": {"conductivity_W_per_m_K": 0.82, "conductivity_by_axis_W_per_m_K": {"a": 0.65, "b": 0.58, "c": 1.3}, "principal_conductivities_W_per_m_K": [0.48, 0.67, 1.3], "isotopically_pure_conductivity_W_per_m_K": 0.82, "conductivity_in_100_nm_grains_W_per_m_K": 0.7, "conductivity_by_axis_within_one_100_nm_grain_W_per_m_K": {"a": 0.58, "b": 0.51, "c": 1.1}, "frequency_below_which_heat_is_carried_in_100_nm_grains_cm-1": {"50%": 33, "90%": 56}, "percent_of_heat_by_the_lowest_three_branches_in_100_nm_grains": 75, "lattice_thermal_diffusivity_mm2_per_s": 0.6, "isochoric_heat_capacity_MJ_per_m3_K": 1.36, "heat_carriers": {"median_free_path_nm": 10, "median_speed_km_per_s": 1.8, "median_lifetime_ps": 5.4, "percent_of_heat_capacity_that_carries_half_the_heat": 1.4}, "heat_carriers_along_the_best_direction": {"median_speed_km_per_s": 1.6, "median_lifetime_ps": 6.4, "percent_of_heat_capacity_that_carries_half_the_heat": 0.7}, "heat_carriers_along_the_worst_direction": {"median_speed_km_per_s": 0.93, "median_lifetime_ps": 4.8, "percent_of_heat_capacity_that_carries_half_the_heat": 1.2}, "frequency_below_which_heat_is_carried_cm-1": {"50%": 29, "90%": 54}, "percent_of_heat_by_frequency_cm-1": {"0 to 10": 9, "10 to 20": 19, "20 to 30": 23, "30 to 40": 21, "40 to 50": 14, "50 to 60": 7, "60 to 70": 1, "70 to 80": 0, "80 to 90": 1, "over 90": 4}, "percent_of_heat_by_branch": {"1": 26, "2": 25, "3": 27, "4": 7, "5": 7, "6": 3, "7 to 18": 5}, "modes_that_carry_the_most_heat": [{"branch": 3, "at": "q = (0, 0, 1/7)", "equivalent_wavevectors": 2, "frequency_cm-1": 15, "speed_km_per_s": 3.5, "lifetime_ps": 67, "percent_of_heat": 4.4}, {"branch": 2, "at": "q = (1/17, 0, 0)", "equivalent_wavevectors": 2, "frequency_cm-1": 9, "speed_km_per_s": 2.6, "lifetime_ps": 34, "percent_of_heat": 1.4}, {"branch": 2, "at": "q = (0, 1/17, 0)", "equivalent_wavevectors": 2, "frequency_cm-1": 9, "speed_km_per_s": 2.6, "lifetime_ps": 32, "percent_of_heat": 1.3}, {"branch": 3, "at": "q = (1/17, 0, 1/7)", "equivalent_wavevectors": 2, "frequency_cm-1": 21, "speed_km_per_s": 3.3, "lifetime_ps": 20, "percent_of_heat": 1.1}, {"branch": 3, "at": "q = (0, 1/17, 0)", "equivalent_wavevectors": 2, "frequency_cm-1": 14, "speed_km_per_s": 3.0, "lifetime_ps": 18, "percent_of_heat": 1.0}, {"branch": 3, "at": "q = (0, 1/17, 1/7)", "equivalent_wavevectors": 2, "frequency_cm-1": 20, "speed_km_per_s": 3.1, "lifetime_ps": 20, "percent_of_heat": 1.0}, {"branch": 3, "at": "q = (1/17, 1/17, −1/7)", "equivalent_wavevectors": 2, "frequency_cm-1": 22, "speed_km_per_s": 3.4, "lifetime_ps": 16, "percent_of_heat": 0.9}, {"branch": 2, "at": "q = (1/17, 1/17, 0)", "equivalent_wavevectors": 2, "frequency_cm-1": 10, "speed_km_per_s": 2.4, "lifetime_ps": 22, "percent_of_heat": 0.8}], "heat_capacity_weighted_anharmonic_linewidth_percent_of_frequency": 6.4, "that_linewidth_without_four_phonon_scattering_percent": 3.5, "cubic_forces_at_classical_thermal_displacements_percent_of_harmonic": 29, "four_phonon_percent_of_heat_carrying_phonons_scattering": 12, "tunnelling_percent_of_conductivity": 13}, "ground_state": {"method": "r²SCAN+rVV10", "program": "dft", "energy_above_hull_meV_per_atom": 2, "magnetic_order": "none"}, "notes_on_the_results": {"notes": ["The direction of the lowest principal value lies 19° from the normal to a and c.", "The conductivity would be 13% higher without four-phonon scattering, and 1% lower in the relaxation-time approximation.", "Our own correction for the longest sound waves, which phono3py's mesh samples poorly, gives 8% of the conductivity.", "Tunnelling isn't calculated again for the mean values without four-phonon scattering, with one isotope of each element and in grains, but is held at 0.11 W/(m K).", "By the fitted force constants, the lowest optical mode at Γ is 43 cm⁻¹, moving the atoms mostly along a, with 76% of its kinetic energy on Te (32% on Te1 and 28% on Te2) and 24% on Se (11% on Se3); and the lowest mode of the waves that double the cell, at q = (0, 0, 1/2), is 27 cm⁻¹, moving the atoms mostly along b, with 81% of its kinetic energy on Te (43% on Te3 and 33% on Te2) and 19% on Se (14% on Se1). Under 40 cm⁻¹ the fit can be off by tens of cm⁻¹, and can hide a weak instability.", "At 600 K its phonons are strongly damped. Heat then also shifts their frequencies, which is left out, and can change the value by a third or more.", "A separate calculation of its harmonic spectrum, by frozen waves, found no imaginary mode at its own wavevectors."]}, "run_times": {"this_property": ["Drawing of randomly displaced supercells: 1 s on 4 vCPUs (AMD EPYC).", "r²SCAN+rVV10 single point, 190 runs: from 8 s (30 atoms, 8 k-points) to 53 s (30 atoms, 36 k-points) on 16 vCPUs, summing to 40 min.", "r²SCAN+rVV10 single point, 110 runs: from 17 s (18 atoms, 16 k-points) to 43 s (18 atoms, 18 k-points) on 4 vCPUs (AMD EPYC), summing to 48 min.", "r²SCAN DFPT permittivity and Born charges with their ground state (6 atoms, 252 k-points, further k-points of its own for the field's response): 2.3 min on 16 vCPUs (AMD EPYC).", "phono3py and FourPhonon, phonon Boltzmann transport with three-phonon scattering and randomly sampled four-phonon processes, after a fit of force constants to given forces (6 atoms, 2,023 three-phonon q-points): 9.1 min on 16 vCPUs (AMD EPYC).", "Together these used 17 vCPU-hours."]}}